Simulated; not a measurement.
{"formula": "Ti2Fe2Ni2GaAl", "space_group": "P-4m2", "property": "magnetocrystalline anisotropy and orbital moments", "method": {"name": "r²SCAN with spin–orbit coupling, in the projected form, by second variation, summed by tetrahedra, without the spins' canting", "program": "dft", "known_error": "On 20 ferromagnetic metals in our tests, given their measured structures and orders, it had the measured easy direction for 16 and the anisotropy constant within a factor of two for 10, but another order can reverse its sign. r²SCAN has no unique form for spins that can tilt. On 60 random magnets with small cells, in the DFT code but with smearing, older PAW data and coarser k-meshes, the spin–orbit part in its multicollinear form, which we trust less, differed from the projected form's by a median of 21%, and had the other sign for 6."}, "notes": ["The anisotropy is for 0 K, and includes the dipolar energy. We haven't tested the orbital moments against measurements.", "The remaining notes are on the crystal's structure and ground state.", "r²SCAN puts the magnetic metals Cr, Fe and Co too low in energy beside many of their compounds, so one that has been made can seem unstable, most of all where that element is among its competing phases.", "r²SCAN can give a metal moments that are too large, or that the real one lacks, and can choose the wrong order."], "values": {"anisotropy_constant_MJ_per_m3": -0.22, "anisotropy_energy_meV_per_magnetic_atom": -0.069, "easy_plane_at_right_angles_to": "c", "direction_is_clear_of_the_k_point_error": true, "orbital_moments_μB": {"spins along c": {"Fe": 0.024, "Ni": 0.019}, "spins along a": {"Fe": 0.026, "Ni": 0.011}}}, "structure": {"cell": {"a": 4.139, "c": 5.84}, "sites": [["Ti", "1a", 0, 0, 0], ["Ti", "1c", 0.5, 0.5, 0.5], ["Fe", "2g", 0, 0.5, 0.2501], ["Ni", "2g", 0, 0.5, 0.7479], ["Ga", "1b", 0.5, 0.5, 0], ["Al", "1d", 0, 0, 0.5]], "relaxed_in": "r²SCAN", "starting_structure": "a calculated one from the Open Quantum Materials Database"}, "ground_state": {"method": "r²SCAN", "program": "dft", "energy_above_hull_meV_per_atom": 27, "magnetic_order": "antiferromagnetic"}, "notes_on_the_results": {"notes": ["In the calculated order, spins are opposed in 2/3 of the Fe–Fe pairs at 4.14 Å and in none at 5.85 Å. The real crystal's pattern can be another.", "Spin–orbit coupling is added to the collinear state by second variation. In r²SCAN the spin moments within atomic spheres are Fe ±1.63, Ni ±0.23 μB.", "The spins lie in the plane at right angles to c. Along c they cost 0.069 meV per magnetic atom more, so K = −0.221 MJ/m³, to within about 0.018 from the k-points and how they are summed.", "In meV per magnetic atom, the energy along a less that along c is made of −0.054 from spin–orbit coupling in second variation with smearing, −0.001 from removing the smearing and −0.013 from the dipolar fields between the atoms (without a sample's shape). Half the change in each element's spin–orbit energy is Ti +0.003, Fe −0.060, Ni −0.003, Ga +0.005, Al +0.001. That splits what two elements cause together equally between them, and would add up to the first part if second order were exact.", "Orbital moments are means over a site's atoms, projected on orthogonalised (Löwdin) atomic orbitals, in second variation, and positive where parallel to the atom's spin.", "The dipolar part is summed over the spin density of the run without spin–orbit coupling. It leaves out each atom's field on itself, taking an atom to be all the points that lie nearest to it.", "In its projected form, r²SCAN sees the spin density only along the direction that is being tested, so a tilt of the spins away from that direction has no exchange field. Symmetry lets the spins cant when they lie along some of these directions. The projected form leaves out the energy of that canting, which can exceed the whole anisotropy, and reverse its sign.", "The finest k-mesh has 4,536 points. The directions' energies are summed on it by tetrahedra, which have no smearing but converge more slowly with the k-mesh. The density, the spin and orbital moments and the elements' shares have a Gaussian smearing of 0.1 eV. The PAW data and the cutoff, of 561 eV, are the defaults of the DFT code."]}, "run_times": {"this_property": ["r²SCAN single point (8 atoms, 567 k-points, spin-polarised): 56 s on 4 vCPUs (Intel Xeon).", "NumPy and SciPy, dipolar sum over the spin density: 37 s on 4 vCPUs (Intel Xeon).", "r²SCAN single point with force-theorem magnetic anisotropy, continued from the converged state (8 atoms, 567 k-points, 4,536-point k-mesh for the non-self-consistent bands, spin-polarised): 11 min on 4 vCPUs (Intel Xeon).", "Together these used 48 vCPU-minutes."]}}